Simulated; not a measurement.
{"subject": "A step of wet etching: the V–O bond of VO(OH)₂–OVO(OH)₂, attacked in water by H₂O₂, keeping its O–O bond, with 3 further water molecules", "context": "The cluster is a free molecule that stands for one site of V₂O₅, with no lattice to hold it. A metal starts with at most four neighbours here, fewer than it has in many solids, and so may react far more easily than its film. Its levels include its uptake of water, which is taken to be fast, so they aren't like for like with a nonmetal's. It can take up only the case's own few waters, which it shares with any second metal, so it may still have too few. The etchant is met in peroxide baths. Clusters and etchants are crossed systematically, so this needn't be a workable etch, and one step's rate isn't a film's etch rate.", "cluster_smiles": "[O]=[V]([OH])([OH])[O:2][V:1](=[O])([OH])[OH]", "etchant_smiles": "[OH:3]O", "numbered_atoms": "1 is the centre, 2 leaves it, and 3 or an atom like it attacks. Protons on N, O, S and halogens are free to move, so the names are of the starting forms.", "total_charge": 0, "method": {"search": "A learned potential (OrbMol-v2), with a correction for the solvent that we fitted to DFT, searched at random for the complexes, intermediates and saddles, with protons passing directly or by way of the other molecules. It kept only paths on which the named etchant breaks the named bond, though a water may bind the centre too, and which leave the cluster's other bonds whole. So an attack by another of the molecules, on another bond or on a capping group may be faster. It also left out structures with a further bridge to a metal, which can be much lower. Most of that search ran on a quicker network that we taught to copy the potential, which then refined the lowest. A second search tried more of the waters on each metal, and other ways of sharing them and their protons, at the minima and saddles of the likelier paths, and a third did so again at those that then seemed to decide the barrier. DFT converged those that seemed clearly lower, and ωB97M-V chose among them. B3LYP-D4 binds each of a metal's ligands about 10 kJ/mol more weakly than ωB97M-V. That, and its liking for H₃O⁺, were then allowed for in choosing those forms, the paths and the side wells. All structures are closed shells, so no path by way of radicals, or of the solid's own electrons and holes, was searched.", "structures_and_vibrations": "B3LYP-D4 in PySCF, in a C-PCM continuum of water with SMD's radii (but at least 2 Å for metals), then converged the lowest candidates, followed each saddle downhill to both its ends by relaxations in short steps, and gave the vibrations, by differences of its forces. Its basis is def2-SVP on H to F, and def2-TZVP on heavier atoms without the main groups' f functions, with diffuse functions on N, chalcogens and halogens. Every structure, vibration and energy here is from DFT or beyond. ", "energies": "Final energies are single points by PySCF, in the def2-TZVPD basis with density fitting, in SMD's continuum of water at 25 °C, with SMD18's radii for Br and I and at least 2 Å for each metal. Elements past Kr have def2's scalar-relativistic core potentials, and there is no other relativity, no spin–orbit coupling and no counterpoise correction. The second continuum is C-PCM, with 1.2 times the van der Waals radii (1.32 Å for H, and at least 2.4 Å for metals) and no surface tensions. The values in a vacuum are on the same structures. There most ions with two or more negative charges don't bind their last electrons, which only the basis holds in. CCSD(T) is a composite estimate of its basis limit in a vacuum, with ωB97M-V's solvation energy added: Hartree–Fock in quadruple zeta, MP2's correlation extrapolated from triple and quadruple zeta (both by PySCF), and Psi4's DLPNO-CCSD(T) less its local MP2 in triple zeta, with its normal cut-offs, but for a tight one on pairs and looser ones on triples. The bases are jun-cc-pV(n+d)Z for H, B to F and Al to Cl, cc-pwCVnZ for the d block, and aug-cc-pwCVnZ less its highest diffuse shell for the heavier p block, with core potentials from Cu on. The d block's outer cores and the heavier p block's d shells are correlated, and other cores are frozen. On 14 small reactions of ours, the local approximation was 0.014 eV (0.6% of their mean size) from canonical CCSD(T) on average, and at most 0.04 eV (3%), and bound every complex a little too weakly.", "charges_and_bond_orders": "Charges, Wiberg's bond orders (both in intrinsic atomic orbitals) and frontier levels are ωB97M-V's in SMD. Atoms are numbered by their lines in that point's own structure, and angles are in degrees.", "free_energies": "A free energy adds to each method's energy the zero-point and thermal terms of a rigid rotor and harmonic oscillator, with Grimme's free-rotor entropy for soft modes, at 1 mol/L. Each state is the lowest arrangement that was found for it, with no symmetry number or entropy of conformers, so values are for one bond. Changes of conformer and of hydrogen bonds, the moves of protons away from an intermediate's centre or within the reactants' and products' complexes, and a metal's uptake of water are all taken to be fast.", "barriers_and_rates": "The barrier is the largest rise in free energy along the path, from the separate reactants, their complex, or any intermediate that is reached before that rise's top. B3LYP-D4, with estimated thermal terms, judges which minima off the path are so reached. But where such a minimum seemed deep enough to raise the barrier, and its way in lay within about 30 kJ/mol of that top, ωB97M-V at 25 °C settles it for all methods. Every method's barrier is along the path that is lowest by ωB97M-V, which needn't be its own lowest. Rates are Eyring's, with no tunnelling or recrossing. The continuum is that of pure water at 25 °C at every temperature, which is a rough stand-in for a hot or concentrated bath, and its own entropy is counted in the energy. Bringing molecules together costs a gas's entropy here, so a barrier from the separate reactants probably grows too fast with temperature, by roughly 15 kJ/mol in 100 K, and these rates give no reliable activation energy."}, "known_errors": "These calculations missed their check against measurements, in every method. On 31 measured rates of molecules in water, ωB97M-V's barriers are 13 kJ/mol (17%) off on average, which is over a hundredfold in rate. It orders 49 of 53 clearly different pairs of molecules' rates rightly, but its differences are about as far off as the measured ones are large. Against 19 etch rates of Si, Ge and their compounds, each taken as one site's barrier, it's 27 kJ/mol (30%) off, and orders only 16 of 21 clear pairs rightly, so it doesn't predict selectivities. Its 22 activation energies are 30 kJ/mol (51%) too low on average. No molecule tested an oxidation, fluoride's attack on Si, or any bond of Si or Ge but Si–O, and nothing tested HfO₂, ZrO₂, a low-k film or any III–V compound but AlN. For metals, ωB97M-V's barriers are 15 kJ/mol (29%) too low on average for eight exchanges on dissolved Al and Ga. Against nine etch rates of metals' oxides they are 44 (54%) too low, and order only 8 of 14 clear pairs rightly. In our own tests, three new searches in place of the one, with an earlier and less thorough way of following them up, moved 102 barriers by 4 kJ/mol (6%) on average, 13 of them by over 10, and by at most 26. Converging and vibrating the structures again in a triple-zeta basis on every atom moved 21 smaller cases' barriers by 1.2 kJ/mol (1.4%) on average, and by at most 4. The forces leave out the grid's response. Adding it, on a finer grid, moved 34 structures' free energies by 0.3 kJ/mol on average (0.4% of a typical barrier), and by at most 3.", "separate_reactants": {"about": "The zero of every level is the cluster alone at 1 mol/L, and the etchant together with its waters at 1 mol/L, each in the continuum. Its metal has taken up no more water there, so the other levels include any that it then binds.", "cluster": {"centre": "V6", "centre's_charge": 1.51, "centre's_neighbours": [{"atoms": "V6–O5", "group": "O(V), which leaves", "length_ang": 1.778, "bond_order": 0.85, "charge": -0.74, "hydrogen_bonds_accepted": 0}, {"atoms": "V6–O7", "group": "O", "length_ang": 1.576, "bond_order": 2.0, "charge": -0.51, "hydrogen_bonds_accepted": 0, "angle_from_the_leaving_atom": 110}, {"atoms": "V6–O8", "group": "OH", "length_ang": 1.769, "bond_order": 0.96, "charge": -0.75, "hydrogen_bonds_accepted": 0, "angle_from_the_leaving_atom": 109}, {"atoms": "V6–O9", "group": "OH", "length_ang": 1.768, "bond_order": 0.96, "charge": -0.75, "hydrogen_bonds_accepted": 0, "angle_from_the_leaving_atom": 109}], "highest_filled_eV": -11.368, "lowest_empty_eV": -0.835}, "etchant_with_its_waters": {"molecules": "H₂O₂ + 3 H₂O", "highest_filled_eV": -10.452}}, "mechanism": "binding first: the metal takes a new group, beside its waters or in place of one, and the bond breaks afterwards", "lowest_path_found": [{"point": "the reactants' complex", "molecules": "V₂H₃O₇⁻ + H₂O₂ + H₃O⁺ + 2 H₂O", "free_energy_at_25_C_kJ_per_mol": {"ωB97M-V": 34.4, "PBE0-D3(BJ)": 16.1, "r²SCAN-D4": 15.3, "LC-ωPBE-D3(BJ)": 33.0, "ωB97M-V in C-PCM": 41.4}, "energy_without_thermal_terms_by_ωB97M-V_kJ_per_mol": -42.3, "centre": "V6", "centre's_charge": 1.5, "centre's_neighbours": [{"atoms": "V6–O5", "group": "O(V), which leaves", "length_ang": 1.749, "bond_order": 0.98, "charge": -0.78, "hydrogen_bonds_accepted": 0}, {"atoms": "V6–O7", "group": "O", "length_ang": 1.599, "bond_order": 1.83, "charge": -0.57, "hydrogen_bonds_accepted": 1, "angle_from_the_leaving_atom": 109}, {"atoms": "V6–O8", "group": "OH", "length_ang": 1.747, "bond_order": 1.02, "charge": -0.75, "hydrogen_bonds_accepted": 0, "angle_from_the_leaving_atom": 109}, {"atoms": "V6–O9", "group": "OH", "length_ang": 1.776, "bond_order": 0.94, "charge": -0.76, "hydrogen_bonds_accepted": 0, "angle_from_the_leaving_atom": 110}]}, {"point": "saddle 1", "what": "Between the two ends of its descents, V6–O11 forms.", "unstable_mode_per_cm": "68i", "that_mode_mostly_changes": ["V6–O11"], "free_energy_at_25_C_kJ_per_mol": {"ωB97M-V": 42.5, "PBE0-D3(BJ)": 36.9, "r²SCAN-D4": 35.6, "LC-ωPBE-D3(BJ)": 39.7, "ωB97M-V in C-PCM": 51.4}, "energy_without_thermal_terms_by_ωB97M-V_kJ_per_mol": -21.2, "centre": "V6", "centre's_charge": 1.43, "centre's_neighbours": [{"atoms": "V6–O5", "group": "O(V), which leaves", "length_ang": 1.853, "bond_order": 0.62, "charge": -0.79, "hydrogen_bonds_accepted": 1}, {"atoms": "V6–O7", "group": "O", "length_ang": 1.611, "bond_order": 1.82, "charge": -0.64, "hydrogen_bonds_accepted": 0, "angle_from_the_leaving_atom": 116}, {"atoms": "V6–O9", "group": "O", "length_ang": 1.613, "bond_order": 1.81, "charge": -0.64, "hydrogen_bonds_accepted": 0, "angle_from_the_leaving_atom": 117}, {"atoms": "V6–O11", "group": "OH(O)", "length_ang": 2.8, "bond_order": 0.07, "charge": -0.41, "hydrogen_bonds_accepted": 0, "angle_from_the_leaving_atom": 73}, {"atoms": "V6–O12", "group": "OH₂", "length_ang": 1.926, "bond_order": 0.51, "charge": -0.7, "hydrogen_bonds_accepted": 0, "angle_from_the_leaving_atom": 100}], "other_imaginary_modes_counted_as_real_per_cm": ["49i"]}, {"point": "intermediate 1", "what": "an intermediate with the bond whole, and a new group other than water on the metal", "molecules": "V₂H₆O₉ + 3 H₂O", "free_energy_at_25_C_kJ_per_mol": {"ωB97M-V": 35.3, "PBE0-D3(BJ)": 35.3, "r²SCAN-D4": 27.3, "LC-ωPBE-D3(BJ)": 35.2, "ωB97M-V in C-PCM": 48.1}, "energy_without_thermal_terms_by_ωB97M-V_kJ_per_mol": -42.5, "centre": "V6", "centre's_charge": 1.4, "centre's_neighbours": [{"atoms": "V6–O5", "group": "O(V), which leaves", "length_ang": 1.943, "bond_order": 0.46, "charge": -0.77, "hydrogen_bonds_accepted": 1}, {"atoms": "V6–O7", "group": "O", "length_ang": 1.616, "bond_order": 1.82, "charge": -0.62, "hydrogen_bonds_accepted": 0, "angle_from_the_leaving_atom": 130}, {"atoms": "V6–O8", "group": "OH₂", "length_ang": 1.996, "bond_order": 0.42, "charge": -0.71, "hydrogen_bonds_accepted": 0, "angle_from_the_leaving_atom": 88}, {"atoms": "V6–O9", "group": "O", "length_ang": 1.608, "bond_order": 1.86, "charge": -0.6, "hydrogen_bonds_accepted": 0, "angle_from_the_leaving_atom": 117}, {"atoms": "V6–O11", "group": "OH(O)", "length_ang": 2.141, "bond_order": 0.29, "charge": -0.37, "hydrogen_bonds_accepted": 0, "angle_from_the_leaving_atom": 78}]}, {"point": "saddle 2", "what": "Between the two ends of its descents, H18 moves from O11 to O12.", "unstable_mode_per_cm": "594i", "that_mode_mostly_changes": ["O12–H18", "O11–H18"], "free_energy_at_25_C_kJ_per_mol": {"ωB97M-V": 41.4, "PBE0-D3(BJ)": 32.0, "r²SCAN-D4": 17.8, "LC-ωPBE-D3(BJ)": 41.1, "ωB97M-V in C-PCM": 47.3}, "energy_without_thermal_terms_by_ωB97M-V_kJ_per_mol": -33.6, "centre": "V6", "centre's_charge": 1.41, "centre's_neighbours": [{"atoms": "V6–O5", "group": "O(V), which leaves", "length_ang": 1.925, "bond_order": 0.5, "charge": -0.79, "hydrogen_bonds_accepted": 1}, {"atoms": "V6–O7", "group": "O", "length_ang": 1.605, "bond_order": 1.88, "charge": -0.59, "hydrogen_bonds_accepted": 0, "angle_from_the_leaving_atom": 117}, {"atoms": "V6–O8", "group": "OH₂", "length_ang": 2.108, "bond_order": 0.3, "charge": -0.7, "hydrogen_bonds_accepted": 0, "angle_from_the_leaving_atom": 81}, {"atoms": "V6–O9", "group": "O", "length_ang": 1.63, "bond_order": 1.72, "charge": -0.63, "hydrogen_bonds_accepted": 1, "angle_from_the_leaving_atom": 132}, {"atoms": "V6–O11", "group": "OH(O)", "length_ang": 2.017, "bond_order": 0.43, "charge": -0.4, "hydrogen_bonds_accepted": 0, "angle_from_the_leaving_atom": 82}], "other_changing_bonds": [{"atoms": "O11–H18", "length_ang": 1.207, "bond_order": 0.42}, {"atoms": "O12–H18", "length_ang": 1.216, "bond_order": 0.41}]}, {"point": "intermediate 2", "what": "an intermediate with the bond whole, and a new group other than water on the metal", "molecules": "V₂H₃O₈⁻ + H₃O⁺ + 3 H₂O", "free_energy_at_25_C_kJ_per_mol": {"ωB97M-V": 20.3, "PBE0-D3(BJ)": 3.1, "r²SCAN-D4": -8.1, "LC-ωPBE-D3(BJ)": 18.9, "ωB97M-V in C-PCM": 23.3}, "energy_without_thermal_terms_by_ωB97M-V_kJ_per_mol": -51.4, "centre": "V6", "centre's_charge": 1.47, "centre's_neighbours": [{"atoms": "V6–O5", "group": "O(V), which leaves", "length_ang": 1.744, "bond_order": 0.98, "charge": -0.77, "hydrogen_bonds_accepted": 0}, {"atoms": "V6–O7", "group": "OH", "length_ang": 1.79, "bond_order": 0.86, "charge": -0.75, "hydrogen_bonds_accepted": 1, "angle_from_the_leaving_atom": 112}, {"atoms": "V6–O8", "group": "O", "length_ang": 1.585, "bond_order": 1.99, "charge": -0.51, "hydrogen_bonds_accepted": 0, "angle_from_the_leaving_atom": 109}, {"atoms": "V6–O11", "group": "O(O)", "length_ang": 1.804, "bond_order": 0.86, "charge": -0.39, "hydrogen_bonds_accepted": 0, "angle_from_the_leaving_atom": 111}]}, {"point": "saddle 3", "what": "Between the two ends of its descents, V6–O10 goes from 2.11 to 1.92 Å and H20 moves from O10 to O13.", "unstable_mode_per_cm": "99i", "that_mode_mostly_changes": ["O13–H20"], "free_energy_at_25_C_kJ_per_mol": {"ωB97M-V": 28.3, "PBE0-D3(BJ)": 18.5, "r²SCAN-D4": 6.9, "LC-ωPBE-D3(BJ)": 30.1, "ωB97M-V in C-PCM": 33.5}, "energy_without_thermal_terms_by_ωB97M-V_kJ_per_mol": -36.3, "centre": "V6", "centre's_charge": 1.46, "centre's_neighbours": [{"atoms": "V6–O5", "group": "O(V), which leaves", "length_ang": 1.807, "bond_order": 0.77, "charge": -0.76, "hydrogen_bonds_accepted": 0}, {"atoms": "V6–O7", "group": "OH", "length_ang": 1.74, "bond_order": 1.11, "charge": -0.71, "hydrogen_bonds_accepted": 0, "angle_from_the_leaving_atom": 105}, {"atoms": "V6–O8", "group": "O", "length_ang": 1.586, "bond_order": 1.97, "charge": -0.52, "hydrogen_bonds_accepted": 0, "angle_from_the_leaving_atom": 111}, {"atoms": "V6–O10", "group": "OH(O)", "length_ang": 2.117, "bond_order": 0.28, "charge": -0.35, "hydrogen_bonds_accepted": 0, "angle_from_the_leaving_atom": 92}, {"atoms": "V6–O11", "group": "O(O)", "length_ang": 1.855, "bond_order": 0.68, "charge": -0.42, "hydrogen_bonds_accepted": 0, "angle_from_the_leaving_atom": 123}], "other_changing_bonds": [{"atoms": "O13–H20", "length_ang": 2.462, "bond_order": 0}], "other_imaginary_modes_counted_as_real_per_cm": ["82i"]}, {"point": "intermediate 3", "what": "an intermediate with the bond whole, and a new group other than water on the metal", "molecules": "V₂H₄O₈ + 4 H₂O", "free_energy_at_25_C_kJ_per_mol": {"ωB97M-V": -5.5, "PBE0-D3(BJ)": -19.1, "r²SCAN-D4": -30.8, "LC-ωPBE-D3(BJ)": -6.5, "ωB97M-V in C-PCM": -2.7}, "energy_without_thermal_terms_by_ωB97M-V_kJ_per_mol": -73.3, "centre": "V6", "centre's_charge": 1.46, "centre's_neighbours": [{"atoms": "V6–O5", "group": "O(V), which leaves", "length_ang": 1.776, "bond_order": 0.88, "charge": -0.75, "hydrogen_bonds_accepted": 0}, {"atoms": "V6–O7", "group": "O", "length_ang": 1.589, "bond_order": 1.94, "charge": -0.54, "hydrogen_bonds_accepted": 0, "angle_from_the_leaving_atom": 111}, {"atoms": "V6–O8", "group": "OH₂", "length_ang": 1.962, "bond_order": 0.46, "charge": -0.71, "hydrogen_bonds_accepted": 0, "angle_from_the_leaving_atom": 99}, {"atoms": "V6–O10", "group": "O(O)", "length_ang": 1.814, "bond_order": 0.83, "charge": -0.39, "hydrogen_bonds_accepted": 0, "angle_from_the_leaving_atom": 106}, {"atoms": "V6–O11", "group": "O(O)", "length_ang": 1.877, "bond_order": 0.65, "charge": -0.43, "hydrogen_bonds_accepted": 1, "angle_from_the_leaving_atom": 128}]}, {"point": "saddle 4", "what": "Between the two ends of its descents, V6–O5 breaks.", "unstable_mode_per_cm": "66i", "that_mode_mostly_changes": ["O5–V6"], "free_energy_at_25_C_kJ_per_mol": {"ωB97M-V": 32.7, "PBE0-D3(BJ)": 35.7, "r²SCAN-D4": 16.3, "LC-ωPBE-D3(BJ)": 34.0, "ωB97M-V in C-PCM": 35.0}, "energy_without_thermal_terms_by_ωB97M-V_kJ_per_mol": -49.3, "centre": "V6", "centre's_charge": 1.41, "centre's_neighbours": [{"atoms": "V6–O5", "group": "O(V), which leaves", "length_ang": 3.049, "bond_order": 0.03, "charge": -0.74, "hydrogen_bonds_accepted": 2}, {"atoms": "V6–O7", "group": "O", "length_ang": 1.571, "bond_order": 2.11, "charge": -0.43, "hydrogen_bonds_accepted": 0, "angle_from_the_leaving_atom": 164}, {"atoms": "V6–O8", "group": "OH₂", "length_ang": 2.079, "bond_order": 0.36, "charge": -0.71, "hydrogen_bonds_accepted": 0, "angle_from_the_leaving_atom": 83}, {"atoms": "V6–O9", "group": "OH₂", "length_ang": 2.042, "bond_order": 0.39, "charge": -0.71, "hydrogen_bonds_accepted": 0, "angle_from_the_leaving_atom": 57}, {"atoms": "V6–O10", "group": "O(O)", "length_ang": 1.841, "bond_order": 0.8, "charge": -0.37, "hydrogen_bonds_accepted": 0, "angle_from_the_leaving_atom": 86}, {"atoms": "V6–O11", "group": "O(O)", "length_ang": 1.842, "bond_order": 0.79, "charge": -0.37, "hydrogen_bonds_accepted": 0, "angle_from_the_leaving_atom": 85}, {"atoms": "V6–O12", "group": "OH₂", "length_ang": 2.092, "bond_order": 0.35, "charge": -0.7, "hydrogen_bonds_accepted": 0, "angle_from_the_leaving_atom": 84}]}, {"point": "the products' complex", "molecules": "VH₈O₇⁺ + VH₂O₄⁻ + H₂O", "free_energy_at_25_C_kJ_per_mol": {"ωB97M-V": 17.1, "PBE0-D3(BJ)": 28.9, "r²SCAN-D4": 5.9, "LC-ωPBE-D3(BJ)": 22.2, "ωB97M-V in C-PCM": 20.3}, "energy_without_thermal_terms_by_ωB97M-V_kJ_per_mol": -63.4, "centre": "V6", "centre's_charge": 1.41, "centre's_neighbours": [{"atoms": "V6–O5", "group": "O(V), which leaves", "length_ang": 6.035, "bond_order": 0, "charge": -0.65, "hydrogen_bonds_accepted": 0}, {"atoms": "V6–O7", "group": "O", "length_ang": 1.58, "bond_order": 2.1, "charge": -0.45, "hydrogen_bonds_accepted": 0}, {"atoms": "V6–O8", "group": "OH₂", "length_ang": 2.102, "bond_order": 0.33, "charge": -0.69, "hydrogen_bonds_accepted": 0}, {"atoms": "V6–O9", "group": "OH₂", "length_ang": 2.088, "bond_order": 0.34, "charge": -0.71, "hydrogen_bonds_accepted": 0}, {"atoms": "V6–O10", "group": "O(O)", "length_ang": 1.859, "bond_order": 0.78, "charge": -0.38, "hydrogen_bonds_accepted": 0}, {"atoms": "V6–O11", "group": "O(O)", "length_ang": 1.851, "bond_order": 0.79, "charge": -0.37, "hydrogen_bonds_accepted": 0}, {"atoms": "V6–O12", "group": "OH₂", "length_ang": 2.272, "bond_order": 0.17, "charge": -0.77, "hydrogen_bonds_accepted": 0}, {"atoms": "V6–O14", "group": "OH₂", "length_ang": 2.092, "bond_order": 0.34, "charge": -0.69, "hydrogen_bonds_accepted": 0}]}], "barrier": {"at_25_C_kJ_per_mol": {"ωB97M-V": 42.5, "PBE0-D3(BJ)": 54.8, "r²SCAN-D4": 47.1, "LC-ωPBE-D3(BJ)": 41.1, "ωB97M-V in C-PCM": 51.4}, "range_over_the_methods_kJ_per_mol": 13.7, "that_range_as_percent_of_ωB97M-V's_barrier": 32, "by_ωB97M-V_it_runs": "from the separate reactants to saddle 1", "its_parts_by_ωB97M-V_kJ_per_mol": {"energy_in_a_vacuum": -24.9, "the_continuum": 3.7, "zero_point_energy": 9.3, "thermal_enthalpy": -1.3, "minus_T_times_entropy": 55.6}, "the_same_rise_by_the_structures'_B3LYP-D4_kJ_per_mol": 26.6}, "rates": [{"celsius": 25, "barrier_by_ωB97M-V_kJ_per_mol": 42.5, "log10_of_the_rate_per_second_with_1_mol_per_L_of_etchant": {"ωB97M-V": 5.4, "PBE0-D3(BJ)": 3.2, "r²SCAN-D4": 4.5, "LC-ωPBE-D3(BJ)": 5.6, "ωB97M-V in C-PCM": 3.8}}, {"celsius": 80, "barrier_by_ωB97M-V_kJ_per_mol": 54.8, "log10_of_the_rate_per_second_with_1_mol_per_L_of_etchant": {"ωB97M-V": 4.8, "PBE0-D3(BJ)": 4.5, "r²SCAN-D4": 5.7, "LC-ωPBE-D3(BJ)": 4.8, "ωB97M-V in C-PCM": 3.6}}], "net_reaction": {"about": "That bond's reaction with the neutral reagent, between separate molecules in the continuum with no explicit water, each at 1 mol/L but for water, which is pure. Against eight measured equilibria, ωB97M-V's net reactions are 28 kJ/mol (109%) too favourable for the four in which HF replaces a borate's OH, and 6 (47%) off on average for the rest.", "smiles": "OO + [O]=[V]([OH])([OH])[O][V](=[O])([OH])[OH] >> [O]=[V]([OH])([OH])[OH] + [O]=[V]([OH])([OH])[O]O", "free_energy_at_25_C_kJ_per_mol": {"ωB97M-V": 6.6, "PBE0-D3(BJ)": 9.0, "r²SCAN-D4": -0.6, "LC-ωPBE-D3(BJ)": 10.3, "CCSD(T)": 17.0, "ωB97M-V in C-PCM": 5.4}, "energy_without_thermal_terms_by_ωB97M-V_kJ_per_mol": 9.8}, "other_saddles_or_held_points": {"about": "These are the structures' own B3LYP-D4 energies, with no thermal terms, above the reactants' complex. None is on the paths above.", "list": [{"between": ["intermediate 2", "an intermediate with the bond whole, and a new group other than water on the metal"], "is_a_saddle": true, "energy_kJ_per_mol": 36.8, "changing_bonds_ang": ["O–H 1.15", "O–H 1.28"]}, {"between": ["the products' complex", "intermediate 2"], "is_a_saddle": true, "energy_kJ_per_mol": 43.5, "changing_bonds_ang": ["O–V 2.61"]}, {"between": ["the products' complex", "an intermediate with the bond whole, and a new group other than water on the metal"], "is_a_saddle": true, "energy_kJ_per_mol": 64.1, "changing_bonds_ang": ["O–V 2.54"]}]}, "starts_in_the_search": 7213, "doubts": ["Some of these results are doubtful; see the notes after them."], "series": ["MO(OH)₂–OMO(OH)₂, in which what changes is the element M", "VO(OH)₂–OVO(OH)₂ with each etchant"], "structures_ang": {"the separate cluster": ["O -1.266 1.281 -1.543", "V -0.369 1.630 -0.294", "O 0.998 2.633 -0.795", "O -1.322 2.503 0.913", "O 0.250 0.132 0.435", "V 0.358 -1.636 0.282", "O -0.297 -2.088 -1.078", "O 2.061 -2.111 0.323", "O -0.491 -2.387 1.640", "H 1.143 2.862 -1.730", "H -2.273 2.673 0.785", "H 2.484 -2.547 -0.438", "H -1.276 -2.946 1.501"], "the reactants' complex": ["O 0.135 -1.859 3.884", "V -0.010 -1.229 2.405", "O -0.630 -2.339 1.373", "O -1.135 0.221 2.412", "O 1.637 -0.693 1.817", "V 2.452 0.055 0.463", "O 1.869 1.531 0.262", "O 2.146 -0.895 -0.970", "O 4.200 0.104 0.773", "O -0.398 0.389 -3.234", "O 0.073 -0.817 -2.610", "O -0.399 2.141 -1.138", "O -2.196 0.841 0.176", "O -1.857 -1.497 -0.870", "H -1.810 0.666 1.112", "H -1.307 0.706 3.235", "H 1.391 -0.738 -1.613", "H 4.672 0.954 0.820", "H -0.345 1.062 -2.505", "H -0.692 -1.114 -2.041", "H -0.518 3.088 -1.312", "H 0.443 2.048 -0.634", "H -2.176 -0.067 -0.289", "H -1.522 1.424 -0.322", "H -2.607 -2.064 -1.111", "H -1.415 -1.918 -0.083"], "saddle 1": ["O -1.984 -0.382 -2.040", "V -1.110 -0.523 -0.730", "O -2.049 -1.365 0.543", "O 0.335 -1.459 -1.090", "O -0.662 1.082 -0.176", "V 0.371 1.917 1.116", "O -0.410 2.892 2.134", "O -1.154 -0.878 3.105", "O 1.772 2.555 0.635", "O -1.456 3.268 -1.542", "O -0.505 3.893 -0.665", "O 0.878 0.400 2.188", "O 2.241 -1.351 0.889", "O 0.803 -2.374 -3.504", "H -2.972 -1.631 0.389", "H 0.531 -1.811 -2.017", "H -1.558 -1.153 2.249", "H 0.288 3.978 -1.226", "H -1.378 2.330 -1.240", "H 0.101 -0.112 2.619", "H -0.930 -1.702 3.564", "H 1.475 -0.285 1.713", "H 3.074 -0.992 0.543", "H 1.651 -1.451 0.104", "H 1.408 -3.134 -3.499", "H 1.242 -1.711 -4.061"], "intermediate 1": ["O -2.932 -0.836 -0.629", "V -1.487 -0.832 0.026", "O -1.456 0.266 1.459", "O -1.050 -2.505 0.505", "O -0.333 -0.235 -1.089", "V 1.321 0.784 -1.102", "O 1.796 2.017 -0.172", "O 2.102 -0.618 0.085", "O 2.254 0.641 -2.404", "O -1.024 1.639 -2.855", "O -0.054 2.186 -1.953", "O -1.453 2.873 0.087", "O 1.462 -3.089 -0.503", "O 1.128 -0.203 2.503", "H -2.272 0.420 1.968", "H -1.719 -3.210 0.452", "H 1.790 -0.488 1.034", "H -0.617 2.537 -1.163", "H -1.155 0.741 -2.468", "H -1.029 3.579 0.601", "H 1.910 -1.578 -0.161", "H -1.412 2.077 0.656", "H 0.553 -3.053 -0.127", "H 1.934 -3.750 0.027", "H 0.206 0.067 2.301", "H 1.536 0.570 2.923"], "saddle 2": ["O -2.240 -0.261 -0.173", "V -1.576 -0.005 1.263", "O -2.806 0.360 2.497", "O -0.615 -1.413 1.728", "O -0.426 1.279 1.154", "V 1.390 1.463 0.541", "O 2.234 2.692 1.135", "O 1.695 0.101 2.120", "O 2.299 0.579 -0.484", "O -0.551 3.267 -0.650", "O 0.482 2.345 -1.029", "O -0.711 0.655 -2.286", "O 1.051 -1.314 -1.991", "O 0.049 -3.095 -0.146", "H -3.753 0.321 2.278", "H -0.391 -2.107 1.018", "H 0.989 -0.592 2.123", "H -0.094 1.518 -1.693", "H -1.001 2.773 0.073", "H -1.398 0.359 -1.642", "H 2.542 -0.373 2.075", "H -0.080 -0.122 -2.334", "H 1.636 -0.719 -1.458", "H 1.593 -1.648 -2.722", "H -0.719 -3.545 -0.530", "H 0.401 -2.516 -0.867"], "intermediate 2": ["O 2.172 1.021 -0.698", "V 2.236 -0.430 0.072", "O 3.751 -0.975 0.062", "O 1.644 -0.225 1.798", "O 1.142 -1.619 -0.772", "V -0.242 -1.984 -1.768", "O -0.720 -0.598 -2.797", "O 0.108 -3.213 -2.705", "O 0.124 2.546 -0.276", "O -1.840 -1.283 -0.139", "O -1.629 -2.564 -0.771", "O -1.769 1.721 -1.768", "O -0.722 -1.664 2.170", "O -0.169 1.814 2.158", "H -2.562 1.485 -1.261", "H 2.226 -0.506 2.523", "H 0.126 -1.168 2.101", "H 0.932 1.972 -0.513", "H -0.064 2.319 0.711", "H -1.436 -1.420 0.787", "H -1.202 -1.249 2.902", "H -0.668 2.214 -0.853", "H -0.646 -0.646 -3.765", "H -1.445 0.872 -2.154", "H 0.140 2.478 2.793", "H 0.515 1.101 2.162"], "saddle 3": ["O 1.585 1.515 -1.088", "V 1.728 -0.251 -0.867", "O 3.151 -0.764 -1.331", "O 1.474 -0.640 0.822", "O 0.479 -1.063 -1.813", "V -1.313 -1.284 -1.744", "O -1.958 0.122 -2.541", "O -1.764 -2.545 -2.593", "O -1.094 2.310 -1.492", "O -1.198 -2.084 0.213", "O -2.275 -1.190 -0.161", "O 3.110 -2.073 2.262", "O -0.647 0.279 2.443", "O -2.271 2.102 0.995", "H -3.155 1.714 0.889", "H 2.124 -1.201 1.361", "H 0.157 0.132 1.909", "H -1.651 1.023 -2.140", "H 4.039 -1.857 2.077", "H -0.607 -1.541 0.785", "H -1.184 0.917 1.928", "H -1.498 2.307 -0.591", "H 3.032 -3.018 2.052", "H 2.301 2.036 -1.492", "H -0.143 2.117 -1.347", "H -2.420 2.937 1.466"], "intermediate 3": ["O 1.941 1.403 -2.491", "V 0.910 0.866 -1.411", "O 0.467 -0.795 -1.792", "O -0.481 1.935 -1.445", "O 1.644 0.903 0.218", "V 1.142 1.011 1.918", "O 2.359 0.701 2.891", "O 0.116 -0.657 2.036", "O 1.387 -2.017 -3.925", "O 0.649 2.734 2.201", "O -0.388 1.834 2.627", "O -2.214 1.792 0.563", "O -2.434 -0.755 1.530", "O 0.986 -2.456 0.393", "H -2.992 -0.791 2.322", "H -2.589 0.137 1.140", "H -0.888 -0.653 1.890", "H 2.355 -2.090 -3.898", "H 0.830 -1.249 -2.619", "H -2.885 2.492 0.571", "H -1.634 1.954 1.347", "H 1.202 -1.510 -4.733", "H 0.784 -1.972 -0.440", "H 0.428 -3.249 0.373", "H -1.180 1.842 -0.724", "H 0.483 -1.410 1.458"], "saddle 4": ["O 0.145 -3.815 -0.130", "V 0.708 -2.334 -0.410", "O 0.018 -1.703 -1.986", "O 2.512 -2.350 -0.489", "O 0.248 -1.289 0.795", "V 0.394 1.591 -0.195", "O 0.063 3.084 -0.552", "O -0.654 0.824 -1.818", "O -1.238 0.837 0.774", "O 2.219 1.393 -0.059", "O 1.728 0.984 -1.310", "O 0.786 2.021 1.815", "O 1.639 -0.216 2.862", "O -3.262 0.883 -0.964", "H -2.082 0.817 0.245", "H 1.218 -0.743 2.139", "H -0.957 -0.107 0.933", "H 2.594 -0.342 2.749", "H -0.429 -2.310 -2.597", "H -0.030 2.246 2.294", "H 1.171 1.214 2.291", "H -1.634 0.876 -1.728", "H -3.837 1.665 -0.989", "H -3.850 0.117 -1.065", "H 2.967 -3.195 -0.641", "H -0.436 -0.147 -1.964"], "the products' complex": ["O 2.182 -0.679 0.796", "V 2.974 -1.147 -0.588", "O 4.544 -0.267 -0.775", "O 1.851 -0.749 -1.971", "O 3.306 -2.724 -0.564", "V -1.129 1.266 0.350", "O -1.480 1.472 1.876", "O -2.820 0.084 -0.049", "O -0.469 -0.700 0.597", "O -0.954 2.998 -0.302", "O -2.226 2.462 -0.540", "O -0.473 0.623 -1.728", "O -2.582 -1.769 1.899", "O 0.912 1.632 0.629", "H -2.822 -1.539 2.812", "H 0.492 -0.856 0.780", "H -1.012 -1.220 1.235", "H -2.849 -2.694 1.782", "H 4.550 0.674 -0.527", "H 0.380 0.119 -1.800", "H -0.380 1.375 -2.333", "H -2.971 -0.605 0.649", "H 1.499 0.826 0.719", "H 1.293 2.167 -0.086", "H 1.826 -1.344 -2.738", "H -3.644 0.593 -0.122"]}, "notes_on_the_results": {"doubts": ["For the separate cluster: CCSD's T1 diagnostic is large, at 0.034, so CCSD(T) is less sure than usual."]}, "run_times": ["search by a learned potential (OrbMol-v2) plus a model of solvation (26 atoms): 603 s on 32 vCPUs (Intel Xeon).", "convergence of saddles, with the descents to their ends, by B3LYP-D4 in C-PCM water, in PySCF, 18 runs (26 atoms): 498 to 1,659 s each on 16 vCPUs (AMD EPYC, Intel Xeon).", "relaxation of the lowest candidates by B3LYP-D4 in C-PCM water, in PySCF, 15 runs (26 atoms): 60 to 897 s each on 16 vCPUs (AMD EPYC, Intel Xeon).", "search by a learned potential (OrbMol-v2) plus a model of solvation, 5 runs (13 to 26 atoms): 111 to 2,374 s each on 16 vCPUs (AMD EPYC, Intel Xeon).", "vibrations by B3LYP-D4 in C-PCM water, in PySCF, 13 runs (26 atoms): 595 to 1,486 s each on 32 vCPUs (AMD EPYC, Intel Xeon).", "def2-TZVPD single points in PySCF, in four functionals in SMD water, and in ωB97M-V also in C-PCM and a vacuum, 19 runs (26 atoms): 1,059 to 1,587 s each on 8 vCPUs (AMD EPYC, Intel Xeon).", "relaxation of the lowest candidates by B3LYP-D4 in C-PCM water, in PySCF (13 atoms): 726 s on 8 vCPUs (AMD EPYC).", "vibrations by B3LYP-D4 in C-PCM water, in PySCF (13 atoms): 172 s on 16 vCPUs (AMD EPYC).", "relaxation of the lowest candidates by B3LYP-D4 in C-PCM water, in PySCF, 4 runs (4 to 13 atoms): 19 to 148 s each on 4 vCPUs (AMD EPYC).", "vibrations by B3LYP-D4 in C-PCM water, in PySCF, 4 runs (4 to 13 atoms): 13 to 184 s each on 4 vCPUs (AMD EPYC, Intel Xeon).", "search by a learned potential (OrbMol-v2) plus a model of solvation, 3 runs (4 to 9 atoms): 60 to 124 s each on 4 vCPUs (AMD EPYC).", "def2-TZVPD single points in PySCF, in four functionals in SMD water, and in ωB97M-V also in C-PCM and a vacuum, 5 runs (4 to 13 atoms): 22 to 550 s each on 4 vCPUs (AMD EPYC, Intel Xeon)."]}